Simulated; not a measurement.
{"formula": "AgAlGeO4", "space_group": "I-4", "property": "Raman spectrum", "method": {"name": "harmonic modes at Γ, from force constants, Born charges and Raman tensors by perturbation theory in r²SCAN, with Placzek's formula for a powder's areas at 532 nm and 300 K, off resonance", "program": "The DFT code, with our own scripts for the modes, their symmetries and their areas", "known_error": "In our tests on 40 insulators, half of 110 measured Raman lines were met within 1.4%, and nine in ten within 7%; the line of largest area was the one that is measured strongest in 8 of 10 crystals (whose spectra we took from memory), and no efficiency was set against a measured one."}, "notes": ["Strongest means of largest area. Widths aren't calculated, and a narrow line may stand taller.", "Only a few kinds of bond are examined in naming a mode's motion, so it may also stretch others.", "The remaining notes are on the crystal's structure and ground state.", "r²SCAN puts Cu's and Ag's filled d levels too high, so such a compound's gap is typically 0.8 to 1.5 eV too narrow, and can close."], "caution": "Some of these results are doubtful; see the notes after them.", "values": {"lines_allowed_by_symmetry": 13, "strongest_line_cm-1": 423, "strongest_line_percent_of_area": 51, "strongest_line_efficiency_1e-9_per_cm_per_sr": 110, "total_efficiency_1e-9_per_cm_per_sr": 220, "lines": [{"frequency_cm-1": 72, "symmetry": "B", "area_percent_of_strongest": 25, "kinetic_energy_and_motion": "Ag 60%, O 17%, Ge 15%"}, {"frequency_cm-1": 95, "symmetry": "E", "area_percent_of_strongest": 8, "kinetic_energy_and_motion": "Ag 51%, O 25%, Ge 21%"}, {"frequency_cm-1": 204, "symmetry": "E", "area_percent_of_strongest": 3, "kinetic_energy_and_motion": "O 84%"}, {"frequency_cm-1": 301, "symmetry": "B", "area_percent_of_strongest": 2, "kinetic_energy_and_motion": "O 69%, Ge 31%"}, {"frequency_cm-1": 304, "symmetry": "A", "area_percent_of_strongest": 15, "kinetic_energy_and_motion": "O 100%"}, {"frequency_cm-1": 338, "symmetry": "E", "area_percent_of_strongest": 2, "kinetic_energy_and_motion": "O 45%, Ge 29%, Al 26%"}, {"frequency_cm-1": 381, "symmetry": "B", "area_percent_of_strongest": "<1", "kinetic_energy_and_motion": "O 64%, Al 33%"}, {"frequency_cm-1": 423, "symmetry": "A", "area_percent_of_strongest": 100, "kinetic_energy_and_motion": "O 100%"}, {"frequency_cm-1": 553, "symmetry": "B", "area_percent_of_strongest": "<1", "kinetic_energy_and_motion": "O 44%, Al 39%, Ge 17%"}, {"frequency_cm-1": 582, "symmetry": "E", "area_percent_of_strongest": 5, "kinetic_energy_and_motion": "Al 44%, O 40%, Ge 15%"}, {"frequency_cm-1": 833, "symmetry": "B", "area_percent_of_strongest": 3, "kinetic_energy_and_motion": "O 83%; stretches Ge–O and Al–O"}, {"frequency_cm-1": 848, "symmetry": "E", "area_percent_of_strongest": 4, "kinetic_energy_and_motion": "O 82%; stretches Ge–O and Al–O"}, {"frequency_cm-1": 884, "symmetry": "A", "area_percent_of_strongest": 27, "kinetic_energy_and_motion": "O 100%; stretches Ge–O and Al–O"}], "optical_modes_by_where_symmetry_allows_them": {"Raman": "3A", "Raman and infrared": "5B + 5E"}, "mean_electronic_permittivity": 3.05}, "structure": {"cell": {"a": 5.059, "c": 7.82}, "sites": [["Ag", "2a", 0, 0, 0], ["Al", "2b", 0, 0, 0.5], ["Ge", "2c", 0, 0.5, 0.25], ["O", "8g", 0.1417, 0.2533, 0.3764]], "relaxed_in": "r²SCAN", "starting_structure": "a calculated one from the Alexandria database"}, "ground_state": {"method": "r²SCAN", "program": "dft", "energy_above_hull_meV_per_atom": 63, "magnetic_order": "none"}, "notes_on_the_results": {"notes": ["In the vibration at 423 cm⁻¹, with the largest move of an atom taken as 0.1 Å, the first-order changes of length include +0.03 Å for Ge–O (1.75 Å long), +0.05 Å for Al–O (1.76 Å long) and −0.09 Å for Ag–O (2.40 Å long).", "With a least direct gap of only 2.56 eV in r²SCAN, the Raman strengths are rough, and in our test a gap of 1.2 eV gave ZnO the wrong strongest line. They grow fast as a gap narrows, so any error in the gap shows in them, and a laser of 2.33 eV that is near the real gap, or above it, gives other strengths, by resonance.", "Polar modes are given at their transverse frequencies, with only the Raman area that is scattered within about 15 cm⁻¹ of those. Their longitudinal and oblique waves scatter at other frequencies, up to 924 cm⁻¹, and are left out of the lines, the total and the shares.", "A separate calculation of its harmonic spectrum, by frozen waves, found no imaginary mode at its own wavevectors."]}, "run_times": {"this_property": ["r²SCAN DFPT Γ-point phonons, permittivity and Born charges with their ground state (7 atoms, 144 k-points, further k-points of its own for the field's response): 38 s on 16 vCPUs (Intel Xeon).", "r²SCAN DFPT Raman tensors and χ⁽²⁾ with their ground state (7 atoms, 5×5×5 k-mesh, further k-points of its own for the field's response): 86 s on 16 vCPUs (Intel Xeon).", "Together these used 33 vCPU-minutes."]}}